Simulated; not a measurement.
{"formula": "Ti3O4", "space_group": "Fmm2", "property": "Bader charges", "method": {"name": "r²SCAN+U (U = 1.4 eV on Ti), with Bader's analysis of the density", "program": "our DFT code", "known_error": "In our tests on over 100 crystals, our DFT code's and VASP's mean charges of an element differed by 0.01 e in the median, and by about 0.3 e at most, in perchlorates, where our DFT code's match a calculation with all the electrons."}, "notes": ["Sites are numbered by element in the order of the structure's list, and are given only where an element's atoms differ by 0.05 e or more.", "A Bader charge is not an oxidation state: in a salt it's usually smaller, and in an alloy it also counts how the atoms share the space.", "Our own script averages the atoms' charges, and gives any maximum of the density on a bond between two like atoms of a non-metal or metalloid to those atoms.", "The remaining notes are on the crystal's structure and ground state.", "r²SCAN+U can choose the wrong magnetic order, or give one to a crystal that really has none.", "A U can give moments to a compound with one d electron that really has none, as it does the metal SrVO₃, and VO₂, whose ions really pair."], "caution": "The crystal's structure or ground state is in some doubt; see the notes after the results.", "values": {"mean_charges_e": {"Ti": 1.87, "O": -1.4}, "charges_of_unlike_sites_e": {"Ti1": 1.82, "Ti2": 1.89}, "mean_basin_volumes_Å3": {"Ti": 8.3, "O": 12.1}}, "structure": {"cell": {"a": 6.15, "b": 8.242, "c": 5.792}, "sites": [["Ti", "4a", 0, 0, 0], ["Ti", "8b", 0.25, 0.25, 0.237], ["O", "8c", 0, 0.2489, 0.4883], ["O", "8d", 0.2483, 0, 0.7446]], "relaxed_in": "r²SCAN+U (U = 1.4 eV on Ti)", "starting_structure": "a calculated one from the Materials Project"}, "ground_state": {"method": "r²SCAN+U", "program": "our DFT code", "energy_above_hull_meV_per_atom": 65, "magnetic_order": "antiferromagnetic"}, "notes_on_the_results": {"notes": ["The remaining notes are on the crystal's structure and ground state.", "The crystal's relaxation began in space group I4/mmm with 7 atoms in the primitive cell, and didn't keep that symmetry.", "The lowest calculated mixture of competing phases rests on the fitted energy of Ti, with which that metal's compounds are usually off by 0.1 eV for each of its atoms, and seldom by over 0.3. Alloys and other metal-rich compounds of Ti are left out in r²SCAN+U, and one of them might lower the mixture.", "Against the structure on which the magnetic orders were first compared, the lowest one's relaxation strains the crystal by up to 3.3% and shifts atoms by up to 0.05 Å."]}, "run_times": {"this_property": ["Our DFT code, r²SCAN+U single point with Bader charges (14 atoms, 300 k-points, spin-polarised): 29 s on 16 vCPUs (AMD EPYC)."]}}